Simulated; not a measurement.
{"formula": "Bi4(BO3)4(O2)", "space_group": "P-1", "property": "band gap", "method": {"name": "HSE06, without phonons or spin–orbit coupling, but for the values that name the coupling", "program": "dft", "known_error": "We have no test on such magnets, and in our tests on 44 magnetic insulators of 3d metals HSE06 missed the measured gap by 0.7 eV on average."}, "notes": ["The least direct gap is taken within one spin.", "HSE06's band edges were sought on its k-mesh, at points where the ground state's bands lie at or near their edges, and where its own levels pointed to a narrower gap. So a place that symmetry doesn't fix is usually taken from those bands, and is only rough.", "That is with the moments along c, and is only an estimate, since a magnet's band edges may be other states in the two methods.", "Coordinates of k are in the reciprocal axes of the conventional cell.", "The remaining notes are on the crystal's structure and ground state.", "r²SCAN can choose the wrong magnetic order, or give one to a crystal that really has none."], "caution": "The crystal's structure or ground state is in some doubt; see the notes after the results.", "structure": {"cell": {"a": 5.241, "b": 8.152, "c": 8.542, "alpha": 116.65, "beta": 95.38, "gamma": 92.67}, "sites": [["Bi", "2i", 0.1376, 0.198, 0.4415], ["Bi", "2i", 0.2867, 0.532, 0.1728], ["B", "2i", 0.1698, 0.2504, 0.8444], ["B", "2i", 0.3603, 0.6226, 0.6487], ["O", "2i", -0.0106, 0.3196, 0.9592], ["O", "2i", 0.0799, 0.9729, 0.9503], ["O", "2i", 0.1032, 0.134, 0.6696], ["O", "2i", 0.24, 0.7232, 0.5755], ["O", "2i", 0.2417, 0.4748, 0.6639], ["O", "2i", 0.3802, 0.3333, 0.2927], ["O", "2i", 0.4189, 0.3221, 0.9264]], "relaxed_in": "r²SCAN", "starting_structure": "a calculated one from the Alexandria database"}, "values": {"band_gap_eV": 2.86, "gap_type": "indirect", "valence_top_at": "near k = (0.17, 0.39, 0.06)", "conduction_bottom_at": "zone-boundary point k = (0, 0.5, −0.5)", "least_direct_gap_eV": 2.9, "least_direct_gap_at": "near k = (0.14, 0.44, −0.54)", "band_gap_with_spin_orbit_eV": 2.87, "sizes_of_the_largest_moments_within_atomic_spheres_μB": {"O": 0.56}}, "ground_state": {"method": "r²SCAN", "program": "dft", "energy_above_hull_meV_per_atom": 90, "band_gap_eV": 1.61, "band_gap_with_spin_orbit_eV": 1.62, "magnetic_order": "ferromagnetic", "kind_of_order_is_decided_in_this_method": false}, "notes_on_the_results": {"notes": ["Both edges belong to the minority spin.", "The gap with spin–orbit coupling is HSE06's, plus the 0.01 eV that the coupling adds to the gap in r²SCAN on this structure.", "The remaining notes are on the crystal's structure and ground state.", "The magnetic order is undecided, since the lowest states are too close to rank with confidence.", "The gap depends on the order: in r²SCAN and on the same k-points, another state, with opposed spins and no net moment, has a gap that is 0.07 eV wider."]}, "run_times": {"this_property": ["HSE06 single point with band energies (22 atoms, 36 k-points, bands at 8 k-points, spin-polarised): 93 s on 16 vCPUs (Intel Xeon)."]}}